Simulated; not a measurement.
{"material": "amorphous SiO₂/largely crystalline HfO₂ with an oxide layer of 50% B and 50% Sc, at 10.9×10¹⁴ cations/cm²", "family": "thinner and thicker dipole layers between amorphous silica and largely crystalline hafnia", "design": {"dopant": "Sc", "codopant": "B", "share": 50, "cations": 12}, "added_cations_1e14_per_cm2": {"B": 5.44, "Sc": 5.44}, "method": "Learned potentials made this structure. NEP89 quenched the two films, and PET-MAD relaxed them, and then, with every mass set to 25 u, melted the middle of the stack at 5000 K, held it at 3200 K for 4.5 ps, cooled it to 1400 K in 9 ps and then to 100 K, and relaxed it. r²SCAN at 500 eV (PAW, Γ point, dipole correction) then relaxed it for up to 12 steps, towards 0.12 eV/Å. Atoms tagged 0 stayed where the potentials put them, and those tagged 2 moved as one body. The undoped stacks' and crystalline oxides' values were calculated beforehand in the DFT code, with the same PAW files. A threshold shift is the vacuum step of a blank, which is the same stack with a layer of HfO₂, less this stack's. The blank's layer has as many cations as this one. What HSE06 adds to the blank is taken from a blank with eight. No cell was tested for whether bonds still join the silica to the hafnia.", "check_against_measurements": "At this dose the method failed its check. With La, Al and Y, mean shifts from the blank were 0.37 V off, where predicting no shift gives 0.29, though the three came out in the measured order. From the stack with no layer, which wasn't the check's zero, they were 0.20 V off. The measured values were interpolated or scaled from other doses, and the other elements and quantities are unchecked at this one. No measured shift was compared for B. Measured with Sc alone, in other stacks: −0.05 V for a whole film of its oxide, with fixed charge taken out (Adachi et al., ECS Transactions 11(4), 157, 2007).", "limits": "There is no silicon channel, gate metal or fixed charge, and the layer was put at the interface by hand. The potentials have no explicit long-range electrostatics. PET-MAD's energies favour large dipoles more than r²SCAN's do, so it probably exaggerates differences between layers. The slab's free faces can set its gap. The melt's height is fixed by an assumed volume for each oxide, which the added thickness mostly repeats.", "note": "This is one small glass. Its step scatters from glass to glass by 0.6 to 1.2 V, depending on the layer, so only the mean of many is a prediction. A state's shares are as the DFT code divides it among the atoms, and another division would give other shares.", "zero_of_the_shifts": "The blank only adds HfO₂ to HfO₂, which should shift nothing, yet its vacuum step lies 0.41 ± 0.05 V from that of the stack with no layer, for an unknown cause. So the zero of these shifts is unsure by about that much, and those from the blank were mostly more negative than the measured ones. This layer's mean shift is negative from the blank and positive from the stack with no layer, so the calculation doesn't show which way it moves a threshold.", "threshold_shift_of_all_cells_V": {"mean": -0.246, "standard_error": 0.081, "cells": 127, "mean_from_the_stack_with_no_layer": 0.161}, "r2SCAN": {"vacuum_step_hafnia_less_silica_eV": -1.953, "slab_gap_eV": 4.059, "highest_filled_state_shares": {"O": 0.94, "Si": 0.04, "Hf": 0.0, "B": 0.0, "Sc": 0.02}, "lowest_empty_state_shares": {"O": 0.4, "Si": 0.0, "Hf": 0.6, "B": 0.0, "Sc": 0.0}, "threshold_shift_V": 0.236, "largest_force_left_eV_per_angstrom": 0.108, "dopants": {"B": {"effective_coordination_number": 3.12, "oxygen_bond_angstrom": 1.383, "share_of_its_oxygens_on_Si": 0.19, "share_of_its_oxygens_on_Hf": 0.56}, "Sc": {"effective_coordination_number": 4.92, "oxygen_bond_angstrom": 2.07, "share_of_its_oxygens_on_Si": 0.32, "share_of_its_oxygens_on_Hf": 0.64}}, "Si_O_Si_bridges": 41, "oxygens_on_one_Si": 14, "O_O_bonds": 0}, "structure_from_the_learned_potentials": {"cell_angstrom": [10.5, 10.5, 30.0], "elements": "O O Si O O O O O O Si Si Si Si O O Si O Si O O O Si Si O O Si O O Si O O O O Si O Si Si O O Si O O O O O O O O Si O O O Si O O O O Si Si Si Si O Si Si O O O O O Si O O Hf O O Hf O Hf Hf O O O Hf Hf O O Hf O Hf O Hf O O O Hf O Hf O O O O O Hf O O O O O O O O O O O O O O O O Hf O O Hf Hf O O O Hf O O Hf Hf O O O Hf O O Hf Hf O Hf Hf Hf B O B O O O O O Sc Sc O O O O O O O O O Sc B B O B B O Sc O Sc Sc", "tags": "110010010100100011101110111010101001111001101001011001010110000100111010212121212121211122222212111112212222111211112111111211222211222212212122111111111111111111111111111111", "positions_angstrom": [[1.012, 2.336, 13.1], [4.368, 8.59, 10.031], [0.344, 5.976, 6.337], [9.718, 9.804, 5.525], [3.486, 4.293, 10.343], [4.152, 6.838, 8.024], [7.251, 0.693, 5.41], [3.726, 6.594, 11.606], [0.529, 8.757, 7.644], [9.177, 10.078, 13.289], [0.458, 9.596, 9.016], [3.5, 6.407, 6.597], [6.81, 3.14, 16.007], [6.832, 5.11, 6.887], [0.654, 3.058, 8.068], [5.507, 4.121, 6.755], [6.752, 10.484, 9.876], [6.38, 8.654, 13.766], [7.941, 5.631, 9.264], [6.113, 8.684, 8.029], [1.919, 2.067, 10.504], [4.865, 3.584, 9.854], [7.038, 5.639, 10.592], [4.323, 5.068, 6.14], [7.749, 9.392, 13.417], [0.448, 9.382, 11.339], [1.256, 5.308, 11.488], [5.189, 3.599, 8.263], [0.716, 2.082, 9.382], [5.562, 2.706, 5.883], [5.989, 4.449, 10.625], [8.28, 10.356, 7.613], [9.101, 0.866, 12.283], [6.818, 10.139, 8.296], [4.544, 0.043, 5.493], [2.037, 1.492, 12.066], [2.892, 5.204, 11.574], [7.453, 2.308, 10.873], [9.775, 9.642, 10.171], [5.759, 1.071, 6.047], [3.595, 9.379, 7.644], [3.908, 6.519, 15.157], [4.974, 2.032, 10.296], [9.48, 6.137, 7.266], [6.209, 2.438, 17.338], [8.721, 3.647, 7.617], [3.735, 7.748, 5.635], [1.458, 8.846, 10.129], [0.486, 8.895, 6.01], [9.92, 2.424, 10.256], [5.277, 8.512, 12.579], [1.92, 6.02, 6.814], [4.563, 8.34, 8.448], [6.248, 7.022, 10.7], [1.916, 9.595, 5.565], [7.98, 5.563, 11.903], [0.292, 7.362, 5.44], [4.877, 7.672, 11.264], [6.257, 1.194, 10.862], [8.717, 0.44, 6.142], [3.476, 9.358, 6.015], [0.119, 4.393, 5.858], [10.071, 3.192, 6.852], [8.916, 2.232, 11.477], [9.642, 1.796, 6.14], [0.574, 0.648, 8.64], [10.124, 8.88, 12.635], [1.352, 0.039, 12.009], [2.901, 4.51, 13.075], [8.234, 5.179, 7.754], [6.018, 0.692, 12.346], [5.866, 0.78, 7.643], [6.659, 5.814, 23.064], [8.28, 5.842, 19.036], [4.91, 6.927, 22.773], [8.433, 4.325, 20.388], [6.658, 4.441, 24.536], [4.903, 4.142, 20.539], [1.411, 3.15, 24.164], [9.863, 8.268, 20.155], [3.161, 4.441, 24.535], [6.615, 0.381, 20.888], [8.41, 8.4, 24.16], [4.965, 9.459, 16.826], [1.412, 9.656, 22.577], [1.641, 7.709, 19.299], [10.318, 1.452, 19.188], [10.125, 2.973, 20.626], [3.159, 5.814, 23.061], [3.159, 9.691, 24.536], [10.16, 0.567, 23.06], [10.16, 4.444, 24.536], [3.16, 2.0, 24.59], [6.66, 7.25, 24.589], [1.493, 3.909, 20.54], [1.411, 4.405, 22.58], [0.923, 4.339, 13.252], [10.136, 5.515, 20.898], [4.162, 0.786, 16.055], [4.902, 5.274, 18.855], [3.142, 5.589, 20.868], [8.408, 4.405, 22.581], [8.41, 3.15, 24.163], [4.418, 7.864, 19.528], [10.16, 2.002, 24.588], [3.159, 7.25, 24.586], [4.91, 1.679, 22.773], [10.16, 7.253, 24.588], [9.866, 4.296, 17.477], [0.495, 3.94, 15.263], [8.549, 2.773, 18.604], [8.408, 9.655, 22.576], [6.608, 3.035, 20.265], [10.189, 0.256, 20.963], [8.468, 0.269, 18.922], [3.158, 10.245, 20.815], [8.409, 6.93, 22.772], [3.313, 3.015, 20.662], [6.617, 5.513, 20.966], [6.851, 1.513, 18.97], [6.826, 8.346, 20.284], [1.068, 10.466, 18.796], [1.301, 9.388, 20.355], [6.659, 0.564, 23.063], [1.465, 2.682, 18.86], [5.453, 10.441, 18.552], [10.159, 9.693, 24.529], [1.411, 8.4, 24.16], [4.909, 9.652, 22.579], [1.411, 1.682, 22.773], [8.404, 9.522, 20.515], [1.369, 3.86, 17.225], [4.911, 4.403, 22.578], [6.661, 2.0, 24.589], [6.66, 9.691, 24.535], [4.91, 8.398, 24.162], [9.218, 3.553, 12.459], [8.41, 1.681, 22.772], [3.159, 0.565, 23.064], [3.124, 6.412, 18.988], [1.409, 6.93, 22.771], [5.002, 9.543, 20.415], [10.159, 5.816, 23.064], [4.911, 3.149, 24.162], [1.899, 9.414, 16.452], [1.531, 6.734, 15.236], [2.752, 6.278, 15.74], [9.528, 5.443, 13.703], [3.405, 1.448, 12.866], [5.909, 7.696, 17.247], [2.416, 2.453, 16.122], [6.967, 4.796, 16.042], [6.406, 6.718, 19.203], [0.394, 1.646, 15.161], [0.764, 8.689, 16.352], [6.129, 2.607, 14.683], [9.778, 0.191, 14.64], [1.377, 5.173, 18.951], [6.743, 7.217, 14.377], [8.472, 2.932, 16.056], [1.838, 0.24, 16.009], [2.685, 5.553, 16.955], [10.295, 1.994, 17.124], [5.755, 6.354, 15.745], [2.896, 1.193, 16.137], [0.605, 7.36, 16.078], [3.078, 8.885, 16.891], [9.228, 2.988, 17.311], [8.827, 4.883, 12.663], [10.079, 6.697, 16.666], [10.242, 6.582, 19.125], [5.646, 9.625, 14.903], [9.171, 5.096, 15.717], [5.031, 1.126, 13.935]]}, "structure_after_r2SCAN": {"cell_angstrom": [10.5, 10.5, 30.0], "elements": "O O Si O O O O O O Si Si Si Si O O Si O Si O O O Si Si O O Si O O Si O O O O Si O Si Si O O Si O O O O O O O O Si O O O Si O O O O Si Si Si Si O Si Si O O O O O Si O O Hf O O Hf O Hf Hf O O O Hf Hf O O Hf O Hf O Hf O O O Hf O Hf O O O O O Hf O O O O O O O O O O O O O O O O Hf O O Hf Hf O O O Hf O O Hf Hf O O O Hf O O Hf Hf O Hf Hf Hf B O B O O O O O Sc Sc O O O O O O O O O Sc B B O B B O Sc O Sc Sc", "tags": "110010010100100011101110111010101001111001101001011001010110000100111010212121212121211122222212111112212222111211112111111211222211222212212122111111111111111111111111111111", "positions_angstrom": [[0.958, 2.288, 13.016], [4.327, 8.594, 10.021], [0.344, 5.976, 6.337], [9.718, 9.804, 5.525], [3.428, 4.231, 10.277], [4.152, 6.838, 8.024], [7.251, 0.693, 5.41], [3.616, 6.544, 11.515], [0.529, 8.757, 7.644], [9.095, 9.952, 13.187], [0.458, 9.596, 9.016], [3.5, 6.407, 6.597], [6.712, 3.026, 15.92], [6.832, 5.11, 6.887], [0.654, 3.058, 8.068], [5.507, 4.121, 6.755], [6.761, 10.466, 9.873], [6.339, 8.552, 13.648], [7.901, 5.614, 9.262], [6.113, 8.684, 8.029], [1.898, 2.033, 10.486], [4.833, 3.545, 9.836], [6.973, 5.608, 10.572], [4.323, 5.068, 6.14], [7.686, 9.22, 13.116], [0.45, 9.34, 11.319], [1.168, 5.225, 11.393], [5.189, 3.599, 8.263], [0.698, 2.078, 9.37], [5.562, 2.706, 5.883], [5.93, 4.411, 10.639], [8.28, 10.356, 7.613], [9.098, 0.817, 12.268], [6.818, 10.139, 8.296], [4.544, 0.043, 5.493], [2.011, 1.446, 12.029], [2.804, 5.142, 11.486], [7.415, 2.28, 10.894], [9.774, 9.636, 10.165], [5.759, 1.071, 6.047], [3.595, 9.379, 7.644], [3.809, 6.452, 14.96], [4.946, 1.99, 10.27], [9.48, 6.137, 7.266], [6.112, 2.246, 17.202], [8.721, 3.647, 7.617], [3.735, 7.748, 5.635], [1.456, 8.818, 10.113], [0.486, 8.895, 6.01], [9.886, 2.39, 10.235], [5.126, 8.435, 12.574], [1.92, 6.02, 6.814], [4.563, 8.34, 8.448], [6.168, 6.982, 10.694], [1.916, 9.595, 5.565], [7.922, 5.515, 11.874], [0.292, 7.362, 5.44], [4.779, 7.622, 11.227], [6.227, 1.16, 10.846], [8.717, 0.44, 6.142], [3.476, 9.358, 6.015], [0.119, 4.393, 5.858], [10.071, 3.192, 6.852], [8.89, 2.184, 11.456], [9.642, 1.796, 6.14], [0.574, 0.648, 8.64], [10.128, 8.796, 12.592], [1.348, -0.02, 12.026], [2.825, 4.456, 12.994], [8.234, 5.179, 7.754], [5.986, 0.617, 12.312], [5.866, 0.78, 7.643], [6.592, 5.461, 22.837], [8.205, 5.576, 18.823], [4.843, 6.574, 22.546], [8.367, 4.041, 20.154], [6.591, 4.088, 24.309], [4.833, 3.849, 20.304], [1.345, 2.797, 23.937], [9.795, 7.984, 19.904], [3.094, 4.088, 24.308], [6.565, 0.076, 20.679], [8.344, 8.048, 23.933], [4.866, 9.252, 16.638], [1.346, 9.303, 22.35], [1.582, 7.429, 19.084], [10.256, 1.171, 18.958], [10.073, 2.667, 20.405], [3.092, 5.461, 22.835], [3.093, 9.338, 24.309], [10.093, 0.214, 22.833], [10.093, 4.091, 24.31], [3.094, 1.647, 24.364], [6.594, 6.897, 24.362], [1.447, 3.603, 20.308], [1.345, 4.052, 22.353], [0.853, 4.303, 13.19], [10.069, 5.207, 20.67], [4.049, 0.58, 15.882], [4.824, 4.989, 18.623], [3.087, 5.279, 20.655], [8.342, 4.052, 22.354], [8.344, 2.797, 23.937], [4.342, 7.576, 19.37], [10.093, 1.649, 24.361], [3.092, 6.897, 24.36], [4.843, 1.326, 22.547], [10.093, 6.9, 24.361], [9.807, 4.062, 17.378], [0.356, 3.765, 15.148], [8.456, 2.521, 18.422], [8.342, 9.302, 22.349], [6.535, 2.73, 20.091], [10.126, -0.047, 20.734], [8.399, 0.002, 18.7], [3.088, 9.961, 20.614], [8.343, 6.577, 22.546], [3.259, 2.707, 20.416], [6.544, 5.214, 20.735], [6.78, 1.237, 18.781], [6.763, 8.068, 20.017], [1.017, 10.194, 18.564], [1.235, 9.106, 20.117], [6.593, 0.212, 22.837], [1.402, 2.404, 18.624], [5.363, 10.198, 18.356], [10.092, 9.34, 24.303], [1.344, 8.047, 23.933], [4.843, 9.299, 22.352], [1.345, 1.329, 22.546], [8.341, 9.233, 20.276], [1.307, 3.639, 17.025], [4.844, 4.05, 22.351], [6.594, 1.647, 24.363], [6.594, 9.338, 24.308], [4.844, 8.045, 23.936], [9.19, 3.518, 12.428], [8.343, 1.328, 22.546], [3.093, 0.212, 22.837], [3.073, 6.138, 18.773], [1.343, 6.577, 22.545], [4.935, 9.26, 20.2], [10.092, 5.463, 22.837], [4.844, 2.796, 23.935], [1.8, 9.221, 16.225], [1.412, 6.495, 15.014], [2.668, 6.114, 15.524], [9.452, 5.408, 13.678], [3.375, 1.42, 12.829], [5.755, 7.461, 17.048], [2.318, 2.251, 15.898], [6.895, 4.675, 16.029], [6.337, 6.43, 18.958], [0.261, 1.467, 14.96], [0.674, 8.482, 16.106], [6.003, 2.604, 14.575], [9.573, 0.008, 14.61], [1.356, 4.897, 18.745], [6.699, 7.113, 14.261], [8.368, 2.789, 15.912], [1.728, 0.041, 15.759], [2.618, 5.354, 16.714], [10.184, 1.769, 16.921], [5.65, 6.161, 15.519], [2.78, 0.987, 15.91], [0.529, 7.148, 15.89], [2.97, 8.701, 16.689], [9.15, 2.774, 17.156], [8.773, 4.844, 12.626], [10.058, 6.476, 16.567], [10.189, 6.298, 18.898], [5.728, 9.548, 14.825], [9.068, 4.915, 15.651], [4.982, 1.048, 13.878]]}, "run_times": ["melt and quench of 2 cells with the learned potential PET-MAD, 64 runs (174 atoms): 3,039 to 5,379 s each on 4 vCPUs (AMD EPYC).", "r²SCAN relaxation, 127 runs (174 atoms): 98 to 826 s each on 16 vCPUs (AMD EPYC, Intel Xeon).", "HSE06 single point, 4 runs (174 atoms): 584 to 919 s each on 16 vCPUs (AMD EPYC, Intel Xeon)."]}